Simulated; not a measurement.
{"formula": "C8H7Cl2N3S", "space_group": "P-1", "property": "effective masses", "method": {"name": "r²SCAN+rVV10 without spin–orbit coupling or phonons, as the bare bands' conductivity masses, averaged over each edge's carriers at 300 K", "program": "The DFT code and BoltzTraP2 26.3.1"}, "notes": ["A carrier's mass is the harmonic mean over directions.", "The distance to the next band is the least at one k-point, among the states within 0.1 eV of the edge.", "A density-of-states mass gives the effective density of states at 300 K, and can lie under the conductivity mass where a band isn't parabolic.", "Coordinates of k are in the reciprocal axes of the conventional cell.", "The remaining notes are on the crystal's structure and ground state.", "In a crystal of molecules, the gap in r²SCAN+rVV10 was typically 35 to 45% narrower than by G₀W₀ in our tests."], "structure": {"cell": {"a": 7.823, "b": 8.105, "c": 8.277, "alpha": 100.86, "beta": 102.58, "gamma": 94.2}, "sites": [["C", "2i", 0.1031, 0.2412, 0.4085], ["C", "2i", 0.2056, 0.9062, 0.1289], ["C", "2i", 0.2631, 0.8649, 0.9729], ["C", "2i", 0.2838, 0.9868, 0.8764], ["C", "2i", 0.3033, 0.7021, 0.9126], ["C", "2i", 0.3409, 0.9495, 0.7289], ["C", "2i", 0.3609, 0.6607, 0.7644], ["C", "2i", 0.3787, 0.7861, 0.6742], ["H", "2i", 0.0869, 0.4797, 0.3665], ["H", "2i", 0.0974, -0.016, 0.3878], ["H", "2i", 0.1471, 0.332, 0.2096], ["H", "2i", 0.1895, 0.806, 0.1974], ["H", "2i", 0.2527, 0.1134, 0.9195], ["H", "2i", 0.3541, 0.0452, 0.6556], ["H", "2i", 0.3871, 0.5332, 0.7194], ["N", "2i", 0.1232, 0.3638, 0.3259], ["N", "2i", 0.1315, 0.0845, 0.3369], ["N", "2i", 0.1792, 0.0586, 0.1876], ["S", "2i", 0.0536, 0.2729, 0.6002], ["Cl", "2i", 0.2808, 0.5422, 0.023], ["Cl", "2i", 0.4438, 0.7363, 0.4855]], "relaxed_in": "r²SCAN+rVV10", "starting_structure": "a measured one from the Crystallography Open Database"}, "values": {"electron_mass_mₑ": 3.5, "electron_masses_by_direction_mₑ": {"at 10° from [10−1]": 2.8, "at 18° from [111]": 2.9, "at 15° from b": 6.5}, "electron_density_of_states_mass_mₑ": 3.1, "effective_density_of_conduction_states_at_300_K_per_cm3": 1.4e+20, "conduction_bottom_at": "zone-boundary point k = (0, 0.5, 0)", "distance_to_the_next_conduction_band_eV": 0.27, "hole_mass_mₑ": 5.1, "hole_masses_by_direction_mₑ": {"at 5° from a": 3.0, "at 19° from [011]": 4.2, "at 8° from [01−1]": 46}, "hole_density_of_states_mass_mₑ": 6.0, "effective_density_of_valence_states_at_300_K_per_cm3": 3.6e+20, "valence_top_at": "zone-boundary point k = (0, 0.5, −0.5)", "distance_to_the_next_valence_band_eV": 0.18}, "ground_state": {"method": "r²SCAN+rVV10", "program": "dft", "energy_above_hull_meV_per_atom": 317, "magnetic_order": "none"}, "notes_on_the_results": {"on_the_method": {"known_error": "We have no test on crystals of molecules or on bands as narrow as its electrons' and holes', whose masses depend strongly on the functional, and whose real carriers often hop as small polarons."}}, "run_times": {"this_property": ["r²SCAN+rVV10 single point with band energies, 5 runs (42 atoms, 18 k-points): from 9 s (bands at 61 k-points) to 34 s (bands at 320 k-points) on 16 vCPUs (AMD EPYC), summing to 92 s.", "BoltzTraP2, band interpolation and Boltzmann transport (42 atoms, 5 bands, 356 irreducible k-points): 6 s on 4 vCPUs (AMD EPYC).", "Together these used 25 vCPU-minutes."]}}